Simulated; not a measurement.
{"formula": "K2NpBr4Cl2", "space_group": "C2/m", "property": "relaxed structure and formation energy", "method": {"name": "r²SCAN+U (U = 1 eV on Np)", "program": "dft", "known_error": "On 18 oxides and halides of Np and Pu in our tests, each left out of the fit of its elements' energies, it missed measured formation enthalpies by 0.04 eV per atom on average, but, partly against estimated enthalpies, it put some halides 0.05 to 0.27 too low."}, "notes": ["A learned potential took the relaxation's first steps, and DFT finished it. No distortion of lower symmetry was looked for, except any that an order of spins or orbitals brings, so the crystal may be unstable against one.", "The values with spin–orbit coupling rest on a further run, with no atom moved and the spins started along c. All the others leave it out.", "The hull is built from a list of measured and predicted phases of these elements, in the same method. Most of those were relaxed by a learned potential and then loosely by DFT, which in a few left the potential's cell as it was.", "The energies of the metals with a U, and of O₂, F₂ and Cl₂, each have a shift that is fitted to measured formation enthalpies.", "In our tests on halides, partly against estimated enthalpies, the method favoured trivalent Np too much, by up to 0.25 eV per atom, which bears on the energy above the hull.", "The formation energy is relative to bcc K, Np's fitted energy, solid Br₂ and Cl₂'s fitted energy.", "Our list of phases has no other structure of this formula, so none was compared.", "The moments on neptunium are the spins alone, without the orbital moment, which opposes the spin and is usually as large or larger. The real moments on neptunium, and their order, may be quite different, or they may vanish.", "Neptunium has no stable isotope, so this crystal is radioactive.", "The formation energy isn't corrected for spin–orbit coupling.", "In our tests on NpO₂ and PuO₂, the gap in r²SCAN+U was 0.9 to 1.4 eV too narrow (against the measured gaps in McCleskey et al., J. Appl. Phys. 113, 013515, 2013).", "r²SCAN+U can choose the wrong magnetic order, or give one to a crystal that really has none."], "caution": "Some of these results are doubtful; see the notes after them.", "structure": {"cell": {"a": 12.936, "b": 7.682, "c": 7.722, "beta": 125.97}, "sites": [["K", "4i", 0.2444, 0, 0.7432], ["Np", "2a", 0, 0, 0], ["Br", "8j", 0.0484, 0.2526, 0.2956], ["Cl", "4i", 0.2395, 0, 0.1464]], "relaxed_in": "r²SCAN+U (U = 1 eV on Np)", "before_relaxation": {"source": "a calculated one from the Alexandria database", "space_group": "C2/m", "cell": {"a": 13.361, "b": 7.829, "c": 7.769, "beta": 124.39}, "sites": [["K", "4i", 0.2442, 0, 0.7297], ["Np", "2a", 0, 0, 0], ["Br", "8j", 0.0534, 0.2487, 0.2961], ["Cl", "4i", 0.2255, 0, 0.1191]]}}, "values": {"formation_energy_eV_per_atom": -1.954, "energy_above_hull_meV_per_atom": 16, "band_gap_eV": 2.12, "gap_is_direct": false, "least_direct_gap_eV": 2.16, "density_g_per_cm3": 3.77, "volume_Å3_per_atom": 34.51, "magnetic_order": "ferromagnetic", "kind_of_order_is_decided_in_this_method": false, "net_moment_μB_per_formula_unit": 3.0, "band_gap_with_spin_orbit_eV": 2.05, "dimensions_of_bonding": 3, "is_polar": false, "nearest_neighbours_Å": {"Np–Cl": 2.6, "Np–Br": 2.77, "K–Cl": 3.15}, "neighbours": {"K": "3 Cl (1 at 3.15 and 2 at 3.91 Å) and 8 Br (4 at 3.44, 2 at 4.11 and 2 at 4.19 Å) [1 more Cl at 4.57 Å]", "Np": "2 Cl at 2.60 Å and 4 Br at 2.77 Å [NpCl₂Br₄ octahedron]", "Br": "1 Np at 2.77 Å and 4 K (2 at 3.44, 1 at 4.11 and 1 at 4.19 Å)", "Cl": "1 Np at 2.60 Å and 3 K (1 at 3.15 and 2 at 3.91 Å)"}, "lowest_mixture_of_other_formulas": [{"formula": "K2NpBr6", "space_group": "P2_1/c", "share_of_atoms": 0.667, "formation_energy_eV_per_atom": -1.846, "structure_is_from": "Alexandria"}, {"formula": "K2NpCl6", "space_group": "P2_1/c", "share_of_atoms": 0.333, "formation_energy_eV_per_atom": -2.22, "structure_is_from": "Alexandria"}], "energy_above_that_mixture_meV_per_atom": 16}, "notes_on_the_results": {"notes": ["Another state ties with parallel spins, which are shown by convention.", "The magnetic order is undecided, since the lowest states are too close to rank with confidence. The spins lie 7.5 Å or more apart and hardly couple, so they would be paramagnetic at all but the lowest temperatures.", "The gap depends on the order: in r²SCAN+U and on the same k-points, another state, with opposed spins and no net moment, has a gap that is 0.15 eV wider.", "Occupations of the f shells' natural orbitals, out of 1 for each spin, with U = 1 eV on Np: Np, majority 1.00 × 3, 0.16 × 2, 0.15, 0.00 and minority 0.10 × 2, 0.09, 0.03 × 3, 0.00. These 5f orbitals are found without spin–orbit coupling, which would mix them, so the real states are combinations of them.", "The electrons with a U may settle in several states, and this is the lowest that a search found in this cell.", "The band gap is indirect, from the zone-boundary point k = (1, 0, −0.5) to the zone-boundary point k = (0, 0, 0.5). Both edges of the gap belong to the majority spin. The least direct gap within one spin lies at the zone-boundary point k = (1, 0, −0.5). Here k is in the reciprocal axes of the conventional cell."]}, "run_times": {"relaxation_and_ground_state": ["The learned potential PET-OMat, first guess at the structure, which DFT may not use (9 atoms): 7 s on 4 vCPUs (AMD EPYC).", "r²SCAN+U single point, 13 runs: from 23 s (9 atoms, 3×3×3 k-mesh, light settings) to 61 s (18 atoms, 18 k-points, spin-polarised, light settings) on 4 vCPUs (Intel Xeon), summing to 9.7 min.", "r²SCAN+U single point, 4 runs (spin-polarised): from 40 s (18 atoms, 24 k-points, light settings) to 2.5 min (18 atoms, 64 k-points) on 16 vCPUs (Intel Xeon), summing to 4.6 min.", "r²SCAN+U search for the lowest filling of the orbitals, 2 runs (9 atoms, 2×2×2 k-mesh, spin-polarised, light settings): 25 to 28 s each on 4 vCPUs (Intel Xeon).", "r²SCAN+U relaxation (9 atoms, 3×3×3 k-mesh, spin-polarised, 11 steps): 1.9 min on 16 vCPUs (Intel Xeon).", "r²SCAN+U single point with band energies, 2 runs (9 atoms, 128 k-points, spin-polarised): 42 s (bands at 77 k-points) and 71 s (bands at 40 k-points) on 16 vCPUs (Intel Xeon).", "r²SCAN+U single point with band energies (9 atoms, 24 k-points, bands at 14 k-points, spin-polarised): 45 s on 4 vCPUs (Intel Xeon).", "r²SCAN+U+SOC single point with band energies (9 atoms, 24 k-points, bands at 14 k-points): 49 s on 16 vCPUs (Intel Xeon).", "Together these used 3.2 vCPU-hours."]}}